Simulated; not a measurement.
{"material": "amorphous SiO₂/largely crystalline HfO₂ with an oxide layer of 75% Sc and 25% C", "family": "dipole layers between amorphous silica and largely crystalline hafnia", "design": {"dopant": "Sc", "codopant": "C", "share": 25}, "added_cations_1e14_per_cm2": {"C": 1.81, "Sc": 5.44}, "method": "Learned potentials made this structure. NEP89 quenched the two films, and PET-MAD relaxed them, and then, with every mass set to 25 u, melted the middle of the stack at 5000 K, held it at 3200 K for 4.5 ps, cooled it to 1400 K in 9 ps and then to 100 K, and relaxed it. r²SCAN at 500 eV (PAW, Γ point, dipole correction) then relaxed it for up to 12 steps, towards 0.12 eV/Å. Atoms tagged 0 stayed where the potentials put them, and those tagged 2 moved as one body. The undoped stacks' and crystalline oxides' values were calculated beforehand in the DFT code, with the same PAW files. A threshold shift is the vacuum step of a blank, which is the same stack with a layer of HfO₂, less this stack's. In trials with C alone, no chain of bonds joined the silica to the hafnia in 12 of 16 cells. The shift of such a cell is that of two separate faces with the oxide between them, and not of a bonded gate stack. About half of the carbon was free CO₂.", "check_against_measurements": "This method missed its check: for six elements, differences between mean shifts were 0.32 V off, where 0.25 was allowed and predicting no change gives 0.44. That supports a large change's direction, and not its size. The other quantities are unchecked. No measured shift was compared for C. Measured with Sc alone, in other stacks: −0.05 V for a whole film of its oxide, with fixed charge taken out (Adachi et al., ECS Transactions 11(4), 157, 2007).", "limits": "There is no silicon channel, gate metal or fixed charge, and the layer was put at the interface by hand. The potentials have no explicit long-range electrostatics. PET-MAD's energies favour large dipoles more than r²SCAN's do, so it probably exaggerates differences between layers. The slab's free faces can set its gap. The melt's height is fixed by an assumed volume for each oxide, which the added thickness mostly repeats.", "note": "This is one small glass. Its step scatters from glass to glass by 0.6 to 1.2 V, depending on the layer, so only the mean of many is a prediction. A state's shares are as the DFT code divides it among the atoms, and another division would give other shares.", "zero_of_the_shifts": "The blank only adds HfO₂ to HfO₂, which should shift nothing, yet its vacuum step lies 0.26 ± 0.05 V from that of the stack with no layer, for an unknown cause. So the zero of these shifts is unsure by about that much, and those from the blank were mostly more negative than the measured ones. This layer's mean shift is negative from the blank and positive from the stack with no layer, so the calculation doesn't show which way it moves a threshold.", "threshold_shift_of_all_cells_V": {"mean": -0.112, "standard_error": 0.085, "cells": 128, "mean_from_the_stack_with_no_layer": 0.152}, "r2SCAN": {"vacuum_step_hafnia_less_silica_eV": -2.187, "slab_gap_eV": 3.801, "highest_filled_state_shares": {"O": 0.95, "Si": 0.03, "Hf": 0.01, "Sc": 0.01, "C": 0.0}, "lowest_empty_state_shares": {"O": 0.41, "Si": 0.0, "Hf": 0.59, "Sc": 0.0, "C": 0.0}, "threshold_shift_V": 0.542, "largest_force_left_eV_per_angstrom": 0.259, "dopants": {"C": {"effective_coordination_number": 2.97, "oxygen_bond_angstrom": 1.278, "share_of_its_oxygens_on_Si": 0.0, "share_of_its_oxygens_on_Hf": 0.5}, "Sc": {"effective_coordination_number": 4.97, "oxygen_bond_angstrom": 2.061, "share_of_its_oxygens_on_Si": 0.23, "share_of_its_oxygens_on_Hf": 0.59}}, "Si_O_Si_bridges": 44, "oxygens_on_one_Si": 8, "O_O_bonds": 0}, "structure_from_the_learned_potentials": {"cell_angstrom": [10.5, 10.5, 29.0], "elements": "O O O O O O Si Si Si O O O Si O Si Si Si Si O O O O O Si O O O Si O O Si O O O Si O O O Si O O Si O O O O O Si Si O Si O O O O O Si O O Si O Si O Si Si Si O O Si O O O O Hf Hf O Hf Hf O O Hf O O O Hf O O O O O O O Hf O Hf O O O O O Hf Hf O O O Hf Hf Hf O Hf O Hf O O O Hf O Hf O O O O O Hf O O O O O Hf O O Hf O Hf O O O Hf O O Hf Hf O O Sc Sc O O O Sc Sc O Sc O C O O C Sc O O O O O", "tags": "110011000000110100011000011101011011011011000001000010111000010101010111122221121222212121222121212221222112111121121212212111122212111111112212111111111111111111111", "positions_angstrom": [[1.0, 5.551, 12.073], [3.197, 5.518, 10.539], [2.245, 6.961, 5.892], [9.739, 0.756, 5.105], [10.132, 1.225, 10.294], [6.104, 10.235, 10.543], [4.377, 3.445, 6.673], [8.325, 4.834, 6.453], [2.793, 5.748, 6.82], [3.972, 4.904, 6.041], [1.731, 2.239, 8.743], [9.006, 8.667, 5.433], [3.443, 0.858, 11.115], [5.376, 8.344, 12.541], [6.05, 4.673, 8.681], [6.773, 2.188, 13.548], [5.438, 9.182, 6.509], [8.047, 7.608, 6.23], [8.058, 1.578, 6.876], [1.995, 1.601, 11.188], [3.934, 7.998, 10.297], [2.16, 9.079, 7.642], [0.265, 2.458, 6.682], [9.608, 6.411, 8.464], [4.755, 3.789, 8.233], [7.0, 4.208, 9.945], [3.09, 7.136, 12.617], [10.213, 10.201, 10.94], [3.973, 8.956, 5.834], [6.445, 5.463, 12.384], [6.451, 1.424, 6.753], [7.068, 2.885, 12.139], [3.393, 4.436, 12.894], [10.213, 9.863, 7.312], [10.271, 4.991, 11.124], [0.424, 3.698, 10.424], [1.187, 9.284, 5.235], [5.527, 6.094, 9.277], [3.868, 2.883, 13.194], [9.506, 5.06, 7.566], [9.713, 6.044, 10.022], [2.642, 5.638, 12.056], [5.422, 9.258, 8.152], [1.712, 4.614, 7.292], [3.032, 2.526, 6.559], [6.487, 8.022, 6.103], [5.645, 2.652, 6.041], [4.012, 6.551, 9.57], [9.346, 2.083, 6.016], [3.34, 6.514, 8.132], [2.411, 8.58, 6.106], [6.914, 4.845, 7.3], [7.649, 2.845, 14.787], [8.411, 7.38, 7.839], [0.613, 9.413, 9.807], [9.309, 1.191, 16.68], [0.905, 2.195, 10.131], [0.404, 7.352, 8.235], [8.251, 6.157, 5.516], [1.647, 2.975, 7.314], [6.047, 0.08, 5.95], [3.905, 8.398, 11.872], [5.942, 1.275, 8.286], [7.317, 4.377, 11.564], [10.173, 9.781, 5.691], [5.376, 0.034, 9.174], [8.738, 3.546, 5.532], [3.864, 0.518, 9.613], [0.667, 8.96, 8.256], [5.255, 2.781, 14.113], [3.306, 9.944, 11.996], [4.333, 1.983, 11.898], [10.284, 8.796, 17.984], [2.062, 4.403, 22.363], [9.06, 4.396, 22.369], [0.311, 0.261, 22.071], [0.316, 6.986, 23.464], [7.136, 3.02, 19.73], [5.624, 9.212, 20.149], [7.314, 5.512, 22.084], [9.284, 0.005, 18.446], [7.314, 0.263, 22.078], [5.565, 5.842, 23.895], [0.295, 2.983, 21.88], [3.812, 1.733, 23.464], [3.608, 4.296, 18.04], [2.061, 0.593, 23.881], [5.589, 4.355, 20.262], [5.559, 3.031, 23.848], [2.049, 7.773, 16.777], [2.071, 8.286, 23.827], [3.83, 8.235, 21.876], [0.307, 1.734, 23.463], [2.352, 6.9, 19.724], [3.82, 6.988, 23.463], [5.762, 1.509, 16.856], [9.066, 8.283, 23.841], [4.937, 7.79, 15.405], [2.066, 5.846, 23.887], [2.054, 3.033, 23.83], [5.566, 9.648, 22.359], [0.414, 7.88, 19.735], [9.062, 0.588, 23.889], [3.815, 0.263, 22.069], [5.57, 8.284, 23.839], [7.533, 8.107, 19.743], [5.89, 0.307, 18.38], [5.565, 4.397, 22.372], [2.638, 2.148, 13.909], [3.959, 3.385, 19.718], [2.028, 3.844, 20.212], [6.361, 3.302, 16.186], [5.557, 0.588, 23.887], [9.285, 5.613, 16.459], [7.421, 7.123, 15.373], [7.31, 1.734, 23.471], [10.421, 3.718, 17.956], [9.061, 9.647, 22.362], [5.641, 5.091, 15.788], [9.069, 5.841, 23.893], [3.82, 2.984, 21.882], [0.202, 1.142, 19.236], [3.818, 5.51, 22.079], [2.482, 5.959, 17.84], [7.326, 3.843, 17.91], [2.025, 9.377, 20.198], [8.917, 4.636, 11.924], [9.053, 3.031, 23.847], [7.308, 2.981, 21.886], [2.064, 9.652, 22.356], [4.247, 7.172, 18.015], [0.312, 5.509, 22.078], [3.699, 8.441, 19.665], [7.732, 1.244, 19.138], [0.263, 2.986, 19.727], [9.138, 6.874, 20.028], [7.404, 9.42, 18.129], [9.443, 7.991, 14.946], [3.563, 8.86, 16.252], [0.43, 6.309, 18.378], [0.31, 8.234, 21.878], [7.318, 6.988, 23.47], [1.498, 0.526, 13.874], [7.32, 8.232, 21.881], [0.077, 10.452, 15.339], [7.093, 9.662, 12.104], [0.003, 4.125, 16.055], [5.235, 1.848, 19.57], [4.117, 9.811, 18.0], [0.488, 10.269, 12.385], [5.934, 6.669, 16.862], [8.946, 5.419, 18.448], [0.146, 2.114, 15.116], [5.984, 6.816, 13.744], [7.792, 7.983, 13.426], [8.267, 7.727, 14.599], [8.967, 3.973, 20.169], [7.162, 6.619, 18.47], [10.137, 1.082, 15.728], [0.086, 7.226, 16.49], [8.787, 9.572, 11.156], [2.735, 9.886, 14.838], [9.112, 9.441, 20.234], [6.904, 0.616, 13.436], [1.451, 5.4, 16.133]]}, "structure_after_r2SCAN": {"cell_angstrom": [10.5, 10.5, 29.0], "elements": "O O O O O O Si Si Si O O O Si O Si Si Si Si O O O O O Si O O O Si O O Si O O O Si O O O Si O O Si O O O O O Si Si O Si O O O O O Si O O Si O Si O Si Si Si O O Si O O O O Hf Hf O Hf Hf O O Hf O O O Hf O O O O O O O Hf O Hf O O O O O Hf Hf O O O Hf Hf Hf O Hf O Hf O O O Hf O Hf O O O O O Hf O O O O O Hf O O Hf O Hf O O O Hf O O Hf Hf O O Sc Sc O O O Sc Sc O Sc O C O O C Sc O O O O O", "tags": "110011000000110100011000011101011011011011000001000010111000010101010111122221121222212121222121212221222112111121121212212111122212111111112212111111111111111111111", "positions_angstrom": [[0.97, 5.455, 12.04], [3.188, 5.403, 10.517], [2.245, 6.961, 5.892], [9.739, 0.756, 5.105], [10.037, 1.166, 10.203], [6.023, 10.257, 10.538], [4.377, 3.445, 6.673], [8.325, 4.834, 6.453], [2.793, 5.748, 6.82], [3.972, 4.904, 6.041], [1.731, 2.239, 8.743], [9.006, 8.667, 5.433], [3.315, 0.782, 11.019], [5.219, 8.377, 12.458], [6.05, 4.673, 8.681], [6.799, 1.999, 13.456], [5.438, 9.182, 6.509], [8.047, 7.608, 6.23], [8.058, 1.578, 6.876], [1.877, 1.526, 11.139], [3.794, 7.934, 10.268], [2.16, 9.079, 7.642], [0.265, 2.458, 6.682], [9.608, 6.411, 8.464], [4.755, 3.789, 8.233], [7.008, 4.13, 9.9], [3.108, 6.979, 12.591], [10.122, 10.143, 10.856], [3.973, 8.956, 5.834], [6.262, 5.268, 12.273], [6.451, 1.424, 6.753], [7.138, 2.768, 12.106], [3.303, 4.251, 12.88], [10.213, 9.863, 7.312], [10.206, 4.948, 11.104], [0.302, 3.636, 10.39], [1.187, 9.284, 5.235], [5.516, 6.069, 9.33], [3.79, 2.68, 13.128], [9.506, 5.06, 7.566], [9.692, 6.034, 10.021], [2.606, 5.479, 12.025], [5.422, 9.258, 8.152], [1.712, 4.614, 7.292], [3.032, 2.526, 6.559], [6.487, 8.022, 6.103], [5.645, 2.652, 6.041], [3.977, 6.481, 9.573], [9.346, 2.083, 6.016], [3.34, 6.514, 8.132], [2.411, 8.58, 6.106], [6.914, 4.845, 7.3], [7.566, 2.583, 14.817], [8.411, 7.38, 7.839], [0.637, 9.4, 9.804], [9.033, 0.266, 16.368], [0.81, 2.146, 10.076], [0.404, 7.352, 8.235], [8.251, 6.157, 5.516], [1.647, 2.975, 7.314], [6.047, 0.08, 5.95], [3.75, 8.352, 11.822], [5.942, 1.275, 8.286], [7.274, 4.273, 11.517], [10.173, 9.781, 5.691], [5.336, 0.038, 9.148], [8.738, 3.546, 5.532], [3.784, 0.434, 9.538], [0.667, 8.96, 8.256], [5.229, 2.497, 13.97], [3.094, 9.876, 11.934], [4.238, 1.891, 11.767], [9.825, 7.992, 17.782], [1.548, 3.548, 22.148], [8.546, 3.542, 22.154], [-0.203, -0.594, 21.856], [-0.198, 6.131, 23.249], [6.628, 2.175, 19.558], [5.128, 8.401, 19.942], [6.8, 4.657, 21.869], [8.815, -0.803, 18.203], [6.8, -0.592, 21.863], [5.051, 4.988, 23.68], [-0.219, 2.128, 21.665], [3.298, 0.878, 23.249], [3.023, 3.471, 17.832], [1.547, -0.262, 23.666], [5.067, 3.51, 20.048], [5.045, 2.176, 23.633], [1.571, 6.939, 16.37], [1.557, 7.431, 23.612], [3.316, 7.38, 21.66], [-0.207, 0.88, 23.248], [1.894, 6.104, 19.435], [3.306, 6.133, 23.248], [5.398, 0.816, 16.608], [8.552, 7.429, 23.626], [4.54, 7.166, 15.191], [1.552, 4.992, 23.672], [1.54, 2.178, 23.615], [5.052, 8.793, 22.144], [-0.06, 7.059, 19.515], [8.548, -0.267, 23.674], [3.301, -0.592, 21.854], [5.056, 7.43, 23.624], [7.022, 7.344, 19.54], [5.418, -0.451, 18.077], [5.051, 3.542, 22.156], [2.624, 1.853, 13.866], [3.433, 2.569, 19.486], [1.504, 3.02, 20.012], [5.991, 2.671, 16.087], [5.043, -0.267, 23.672], [8.639, 4.946, 16.333], [7.032, 6.644, 15.071], [6.796, 0.879, 23.256], [9.789, 2.927, 17.733], [8.547, 8.792, 22.147], [5.085, 4.373, 15.977], [8.555, 4.986, 23.678], [3.306, 2.129, 21.667], [-0.31, 0.357, 19.014], [3.304, 4.655, 21.864], [1.973, 5.174, 17.526], [6.904, 3.086, 17.823], [1.527, 8.558, 19.977], [8.845, 4.634, 11.916], [8.539, 2.176, 23.632], [6.794, 2.126, 21.671], [1.55, 8.797, 22.14], [3.744, 6.456, 17.724], [-0.202, 4.654, 21.863], [3.216, 7.653, 19.413], [7.24, 0.427, 18.88], [-0.26, 2.205, 19.486], [8.644, 6.096, 19.818], [6.895, 8.606, 17.864], [9.119, 7.423, 14.777], [3.081, 8.118, 16.033], [-0.036, 5.494, 18.178], [-0.204, 7.379, 21.663], [6.804, 6.133, 23.255], [1.503, 0.188, 13.787], [6.806, 7.378, 21.666], [0.217, 9.783, 15.286], [7.042, 9.504, 11.986], [-0.775, 3.354, 15.815], [4.727, 1.039, 19.299], [3.621, 9.072, 17.773], [0.323, 10.181, 12.334], [5.547, 6.08, 16.66], [8.417, 4.648, 18.309], [-0.102, 1.4, 14.963], [5.629, 6.696, 13.47], [7.528, 7.72, 13.252], [7.941, 7.277, 14.385], [8.458, 3.152, 20.006], [6.609, 5.833, 18.352], [10.011, 0.294, 15.56], [-0.421, 6.407, 16.284], [8.714, 9.45, 10.99], [2.693, 9.393, 14.622], [8.606, 8.658, 20.007], [6.962, 0.437, 13.331], [0.768, 4.564, 15.918]]}, "run_times": ["melt and quench of 2 cells with the learned potential PET-MAD, 64 runs (165 atoms): 2,082 to 5,912 s each on 4 vCPUs (AMD EPYC, Intel Xeon).", "r²SCAN relaxation, 128 runs (165 atoms): 123 to 1,053 s each on 16 vCPUs (AMD EPYC, Intel Xeon).", "HSE06 single point, 4 runs (165 atoms): 531 to 640 s each on 16 vCPUs (AMD EPYC, Intel Xeon)."]}